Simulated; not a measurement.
{"formula": "Pd8As2Te", "space_group": "C2/m", "property": "plasma frequency and Fermi velocity", "method": {"name": "r²SCAN", "program": "The DFT code and BoltzTraP2 26.3.1", "known_error": "In our tests on 28 metals, its plasma frequencies missed the measured ones by 13% in the median and were mostly too high, most of all in the magnets Fe and FeSn, at 1.7 and 2.6 times the measured."}, "notes": ["BoltzTraP2 interpolated the bands from 7454 irreducible k-points. The sums over the Fermi surface are at 300 K, without spin–orbit coupling. The plasma frequency is Drude's, unscreened. All electrons are taken to have one mean free path λ, which isn't calculated. Correlations that make electrons heavier are left out."], "values": {"plasma_frequency_eV": 3.44, "rms_fermi_velocity_1e5_m_per_s": 4.29, "resistivity_times_mean_free_path_1e-16_ohm_m2": 19.3, "lowest_plasma_frequency_eV": 2.71, "highest_plasma_frequency_eV": 3.95, "resistivity_times_mean_free_path_along_best_axis_1e-16_ohm_m2": 14.1, "resistivity_times_mean_free_path_along_worst_axis_1e-16_ohm_m2": 28.8}, "structure": {"cell": {"a": 14.978, "b": 4.021, "c": 6.37, "beta": 112.43}, "sites": [["Pd", "4i", 0.0924, 0, 0.4634], ["Pd", "4i", 0.176, 0, 0.9539], ["Pd", "4i", 0.3062, 0, 0.6945], ["Pd", "4i", 0.4634, 0, 0.2467], ["As", "4i", 0.3136, 0, 0.3173], ["Te", "2a", 0, 0, 0]], "relaxed_in": "r²SCAN", "starting_structure": "a calculated one from the Alexandria database"}, "ground_state": {"method": "r²SCAN", "program": "dft", "energy_above_hull_meV_per_atom": 24, "magnetic_order": "none"}, "notes_on_the_results": {"notes": ["The plasma frequency is 3.95 eV along c, 3.54 along b and 2.71 normal to the bc plane, with a root mean square of 3.44. On their own k-mesh, these sums have 0.40 states per eV and atom at the Fermi level.", "The resistivity times λ is 14.1 × 10⁻¹⁶ Ω m² along c, 20.2 along b and 28.8 normal to the bc plane, with a harmonic mean of 19.3."]}, "run_times": {"this_property": ["r²SCAN single point with band energies, 18 runs (11 atoms, 240 k-points): from 14 s (bands at 121 k-points) to 44 s (bands at 320 k-points) on 16 vCPUs, summing to 9.0 min.", "BoltzTraP2, band interpolation and Boltzmann transport, 4 runs (11 atoms, 6 bands): from 5 s (121 irreducible k-points) to 69 s (2,684 irreducible k-points) on 4 vCPUs (AMD EPYC), summing to 90 s.", "BoltzTraP2, band interpolation and Boltzmann transport (11 atoms, 6 bands, 7,454 irreducible k-points): 2.4 min on 32 vCPUs (AMD EPYC).", "Together these used 3.8 vCPU-hours."]}}